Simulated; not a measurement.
{"formula": "ZnGeF4", "space_group": "P-1", "property": "electric field gradients and quadrupole couplings", "method": {"name": "r²SCAN+rVV10", "program": "dft", "known_error": "In our tests on 74 crystals, 83 quadrupole couplings of various elements lay typically 10% from the measured ones, and within 25% four times in five, though small ones can be far off."}, "notes": ["The gradients are for atoms at rest. Vzz is the tensor's principal value of largest size. A coupling is the size of eQVzz/h, for the isotope's tabulated quadrupole moment Q (Stone, IAEA, INDC(NDS)-0833, 2021). A site's number counts its element's sites in the structure's order.", "The remaining notes are on the crystal's structure and ground state.", "The gap of a halide in r²SCAN+rVV10 is typically 25 to 35% too narrow, by our tests."], "structure": {"cell": {"a": 4.993, "b": 5.14, "c": 7.16, "alpha": 68.87, "beta": 66.49, "gamma": 85.5}, "sites": [["Zn", "1a", 0, 0, 0], ["Zn", "1e", 0.5, 0.5, 0], ["Ge", "2i", 0.2126, 0.7075, 0.5902], ["F", "2i", -0.0219, 1.0226, 0.287], ["F", "2i", 0.1668, 0.4464, 0.3099], ["F", "2i", 0.2179, 0.4126, 0.8584], ["F", "2i", 0.3863, 0.8674, 0.9058]], "relaxed_in": "r²SCAN+rVV10", "starting_structure": "a calculated one from the Alexandria database"}, "values": {"sites": {"Zn1": {"Vzz_1e21_V_per_m2": -7.2, "asymmetry": 0.62, "Vzz_axis": "towards a neighbouring F", "isotope": "67Zn", "quadrupole_coupling_size_MHz": 21.3, "highest_NQR_line_MHz": 5.99}, "Zn2": {"Vzz_1e21_V_per_m2": -9.63, "asymmetry": 0.41, "Vzz_axis": "towards a neighbouring F", "isotope": "67Zn", "quadrupole_coupling_size_MHz": 28.4, "highest_NQR_line_MHz": 8.26}, "Ge": {"Vzz_1e21_V_per_m2": -17.4, "asymmetry": 0.27, "isotope": "73Ge", "quadrupole_coupling_size_MHz": 82.6, "highest_NQR_line_MHz": 13.7}, "F1": {"Vzz_1e21_V_per_m2": 10.0, "asymmetry": 0.64}, "F2": {"Vzz_1e21_V_per_m2": 10.6, "asymmetry": 0.43}, "F3": {"Vzz_1e21_V_per_m2": -8.78, "asymmetry": 0.78}, "F4": {"Vzz_1e21_V_per_m2": 10.3, "asymmetry": 0.46}}}, "ground_state": {"method": "r²SCAN+rVV10", "program": "dft", "energy_above_hull_meV_per_atom": 76, "magnetic_order": "none"}, "run_times": {"this_property": ["r²SCAN+rVV10 single point with electric field gradients (12 atoms, 300 k-points): 10 s on 16 vCPUs (AMD EPYC)."]}}